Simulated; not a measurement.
{"formula": "Ba2Rh6SnAs", "space_group": "R-3", "property": "Bader charges", "method": {"name": "r²SCAN, with Bader's analysis of the density", "program": "our DFT code", "known_error": "In our tests on over 100 crystals, our DFT code's and VASP's mean charges of an element differed by 0.01 e in the median, and by about 0.3 e at most, in perchlorates, where our DFT code's match a calculation with all the electrons."}, "notes": ["A Bader charge is not an oxidation state: in a salt it's usually smaller, and in an alloy it also counts how the atoms share the space.", "Our own script averages the atoms' charges, and gives any maximum of the density on a bond between two like atoms of a non-metal or metalloid to those atoms.", "Electrons between the atoms, as in an electride, count as an atom's unless the density has a maximum there.", "The values leave out spin–orbit coupling."], "values": {"mean_charges_e": {"Ba": 1.27, "Rh": -0.43, "Sn": 0.32, "As": -0.26}, "mean_basin_volumes_Å3": {"Ba": 25.9, "Rh": 19.6, "Sn": 23.1, "As": 17.9}}, "structure": {"cell": {"a": 6.602, "c": 16.715}, "sites": [["Ba", "6c", 0, 0, 0.3055], ["Rh", "18f", 0.0503, 0.253, 0.1337], ["Sn", "3a", 0, 0, 0], ["As", "3b", 0, 0, 0.5]], "relaxed_in": "r²SCAN", "starting_structure": "a calculated one from the Alexandria database"}, "ground_state": {"method": "r²SCAN", "program": "our DFT code", "energy_above_hull_meV_per_atom": 71, "magnetic_order": "none"}, "run_times": {"this_property": ["Our DFT code, r²SCAN single point with Bader charges (10 atoms, 8×8×8 k-mesh): 16 s on 16 vCPUs (Intel Xeon)."]}}